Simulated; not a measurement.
{"formula": "ZrPtAl", "space_group": "P-62c", "property": "phonon-limited electrical resistivity", "method": {"name": "Harmonic phonons and their coupling to the electrons by linear response in r²SCAN, without spin–orbit coupling, and then the Boltzmann equation, whose result our own script scales to the converged plasma energy", "program": "dft", "known_error": "In our tests it gave 0.35 to 1.6 times the measured resistivities of 37 compounds, and typically 0.85 times."}, "notes": ["The mesh of phonons stands for a supercell 14 Å wide. The electrons' smearing of 0.4 eV, with which the phonons were calculated, can hide a weak charge-density wave. For the sums over the Fermi surface, the phonons and their coupling were interpolated onto a much denser mesh.", "The resistivity that is given without an axis is the inverse of the conductivity's mean over directions, the mean free path is a mean too, and the plasma energy a root mean square.", "In our tests on 20 superconductors, λ in r²SCAN was typically 1.5 times the value inferred from experiment."], "caution": "Some of these results are doubtful; see the notes after them.", "values": {"resistivity_300K_microohm_cm": 210, "resistivity_by_axis_300K_microohm_cm": {"a": 600, "c": 91}, "resistivity_rise_300K_percent_per_K": 0.36, "resistivity_77K_microohm_cm": 37, "resistivity_of_8nm_wire_along_best_of_three_axes_300K_microohm_cm": 99, "current_weighted_mean_free_path_300K_nm": 1.5, "drude_lifetime_300K_fs": 5.2, "electronic_thermal_conductivity_by_wiedemann_franz_300K_W_per_m_K": 3.5, "plasma_energy_eV": 2.1, "plasma_energy_by_axis_eV": {"a": 1.2, "c": 3.3}, "root_mean_square_fermi_speed_1e6_m_per_s": 0.2, "states_of_both_spins_at_fermi_level_per_eV_per_atom": 0.79, "electron_phonon_coupling_lambda": 0.83, "transport_electron_phonon_coupling": 0.89, "phonon_energy_below_which_half_of_the_transport_coupling_lies_meV": 13, "phonon_energy_below_which_half_of_the_resistivity_at_77K_lies_meV": 11}, "structure": {"cell": {"a": 7.119, "c": 7.27}, "sites": [["Zr", "6h", 0.0186, 0.4133, 0.25], ["Pt", "2b", 0, 0, 0.25], ["Pt", "4f", "1/3", "2/3", 0.5265], ["Al", "6g", 0.743, 0, 0]], "relaxed_in": "r²SCAN", "starting_structure": "a calculated one from the Materials Project"}, "ground_state": {"method": "r²SCAN", "program": "dft", "energy_above_hull_meV_per_atom": 0, "magnetic_order": "none"}, "notes_on_the_results": {"notes": ["The density of states is averaged over much less than 0.1 eV, and a mean over that range differs from it.", "In μΩ cm, the resistivity is 1207 times the transport coupling, λ_tr, over the square of the plasma energy in eV, times 0.96 for how fully 300 K excites the phonons, and times 0.91 for the rest: the current favours the states that scatter least, and the bands change within kT of the Fermi level. The rise with temperature and the value at 77 K are by Ziman's formula, which at 77 K lay 10 to 80% above the full Boltzmann equation in our tests.", "The mean free path is so short that a real crystal's resistivity would begin to saturate, below the value given. The wire is a square one along c, the best of three directions at right angles, whose walls scatter every electron diffusely. Wires in other directions may differ: in our two tests on cubic metals, they gave up to 7% more in NiAl, and about twice as much in ReO₃.", "The mean free path isn't scaled to the converged plasma energy, and its convergence with the mesh for the Fermi surface wasn't checked. With an eighth of the points on the mesh for the Fermi surface, the resistivity comes out 2% lower, and the wire's differs by 2%. The density of states on the mesh for the Fermi surface is 6% above the converged one, so λ is probably about as much too high. The figure that is given for the states at the Fermi level is the converged one, and not the mesh's. The phonons' own mesh wasn't refined.", "The Fermi level lies on a narrow peak, where the density of states is 81% above its mean over about 0.2 eV either way. The smeared phonons don't feel that peak, and scattering would wash it out, so λ may be too high. Spin–orbit coupling is left out, which may matter with Pt.", "The remaining notes are on the crystal's structure and ground state.", "Spin–orbit coupling takes the ground state's density of states at the Fermi level from 0.64 to 0.47 per eV per atom. So large a change may come from a sharp peak, and is then unreliable."]}, "run_times": {"this_property": ["r²SCAN single point, 2 runs (18 atoms): 24 s (4×4×4 k-mesh) and 63 s (7×7×7 k-mesh) on 4 vCPUs (Intel Xeon).", "r²SCAN relaxation (18 atoms, 135 k-points, 2 steps): 10 s on 16 vCPUs (Intel Xeon).", "r²SCAN DFPT electron–phonon coupling with its ground state, Boltzmann resistivity and Eliashberg equations (18 atoms, 4×4×4 k-mesh, 2×2×2 q-mesh, 12×12×12 fine k- and q-mesh): 29 min on 60 vCPUs (Intel Xeon).", "Together these used 29 vCPU-hours."]}}